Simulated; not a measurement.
{"formula": "Sc2Cu2Si3", "space_group": "Cmcm", "property": "Bader charges", "method": {"name": "r²SCAN, with Bader's analysis of the density", "program": "our DFT code", "known_error": "In our tests on over 100 crystals, our DFT code's and VASP's mean charges of an element differed by 0.01 e in the median, and by about 0.3 e at most, in perchlorates, where our DFT code's match a calculation with all the electrons."}, "notes": ["Sites are numbered by element in the order of the structure's list, and are given only where an element's atoms differ by 0.05 e or more.", "A Bader charge is not an oxidation state: in a salt it's usually smaller, and in an alloy it also counts how the atoms share the space.", "Our own script averages the atoms' charges, and gives any maximum of the density on a bond between two like atoms of a non-metal or metalloid to those atoms.", "Electrons between the atoms, as in an electride, count as an atom's unless the density has a maximum there."], "values": {"mean_charges_e": {"Sc": 1.54, "Cu": -0.37, "Si": -0.77}, "charges_of_unlike_sites_e": {"Si1": -0.48, "Si2": -0.92}, "mean_basin_volumes_Å3": {"Sc": 11.1, "Cu": 13.8, "Si": 19.1}}, "structure": {"cell": {"a": 3.957, "b": 16.859, "c": 6.431}, "sites": [["Sc", "4c", 0, 0.0498, 0.25], ["Sc", "4c", 0, 0.845, 0.25], ["Cu", "8f", 0, 0.3078, 0.5566], ["Si", "4c", 0, 0.2228, 0.25], ["Si", "8f", 0, 0.4369, 0.0673]], "relaxed_in": "r²SCAN", "starting_structure": "a calculated one from the Alexandria database"}, "ground_state": {"method": "r²SCAN", "program": "our DFT code", "energy_above_hull_meV_per_atom": 2, "magnetic_order": "none"}, "run_times": {"this_property": ["Our DFT code, r²SCAN single point with Bader charges (14 atoms, 450 k-points): 14 s on 16 vCPUs (AMD EPYC)."]}}